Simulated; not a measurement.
{"formula": "K4UO5", "space_group": "P-1", "property": "spin–orbit splittings at the band edges", "method": {"name": "r²SCAN with spin–orbit coupling", "program": "dft", "known_error": "In our tests on 11 semiconductors with no atom heavier than tellurium, r²SCAN's split-off energies were typically 5% under the measured ones (in Carrier and Wei, arXiv:cond-mat/0403409), while its gaps are usually too narrow, and its spin splittings have had only one test against measurement (Sakano et al., arXiv:1205.3005)."}, "notes": ["The bands, and so the gap, were made self-consistent with spin–orbit coupling, with no atom moved.", "The crystal has an inversion, which with time reversal keeps every level twofold, so no band's spins are split.", "Coordinates of k are in the reciprocal axes of the conventional cell.", "The remaining notes are on the crystal's structure and ground state.", "Where empty 5f levels set the gap, that in r²SCAN can be far narrower than a hybrid functional's, and we haven't tested it against measurement.", "With spin–orbit coupling a gap in r²SCAN is usually too narrow, so it needn't be nearer the real one than the gap without."], "caution": "The crystal's structure or ground state is in some doubt; see the notes after the results.", "structure": {"cell": {"a": 6.451, "b": 6.474, "c": 9.714, "alpha": 108.86, "beta": 101.41, "gamma": 102.36}, "sites": [["K", "1a", 0, 0, 0], ["K", "1f", 0.5, 0, 0.5], ["K", "2i", 0.0008, 0.1979, 0.4031], ["K", "2i", 0.4813, 0.1963, 0.9034], ["K", "2i", 0.4963, 0.6113, 0.6973], ["U", "2i", 0.0055, 0.5949, 0.1963], ["O", "2i", 0.1814, 0.4305, 0.0352], ["O", "2i", 0.198, 0.2554, 0.6931], ["O", "2i", 0.1984, 0.716, 0.8415], ["O", "2i", 0.2068, 0.9077, 0.2362], ["O", "2i", 0.2113, 0.592, 0.3896]], "relaxed_in": "r²SCAN", "starting_structure": "a calculated one from the Materials Project"}, "values": {"r²SCAN_gap_without_the_coupling_eV": 2.41, "r²SCAN_gap_with_the_coupling_eV": 2.15, "valence_top_at": "zone-boundary point k = (0.5, 0, −0.5)", "conduction_bottom_at": "zone-boundary point k = (0.5, −0.5, 0.5)", "valence_spin_splitting_meV": 0, "valence_spin_splitting_coefficient_α_eV_Å": 0, "conduction_spin_splitting_meV": 0, "conduction_spin_splitting_coefficient_α_eV_Å": 0}, "ground_state": {"method": "r²SCAN", "program": "dft", "energy_above_hull_meV_per_atom": 0, "magnetic_order": "none"}, "notes_on_the_results": {"notes": ["Without the coupling, neither edge is a threefold level that lies clear of the other bands, so no split-off energy is given.", "The remaining notes are on the crystal's structure and ground state.", "Learned potentials relaxed some other structures of this formula and put them higher, and DFT didn't calculate them, so one may still be lower."]}, "run_times": {"this_property": ["r²SCAN+SOC single point with band energies (20 atoms, 36 k-points, with a search for the band edges over many further k-points): 8.7 min on 16 vCPUs (AMD EPYC)."]}}